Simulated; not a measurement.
{"formula": "La2Al2Ge3", "space_group": "C2/m", "property": "relaxed structure and formation energy", "method": {"name": "r²SCAN", "program": "dft", "known_error": "On alloys and other crystals with few anions or none in our tests, it missed measured formation enthalpies by 0.05 eV per atom and volumes by 1.5% on average. Its competing phases and elements may have used any of our builds. Put on one zero, their energies agreed within 0.13 meV per atom in nine of ten, but about one magnetic run in fifty ended in another state."}, "notes": ["A learned potential took the relaxation's first steps, and DFT finished it. No distortion of lower symmetry was looked for, except any that an order of spins or orbitals brings, so the crystal may be unstable against one.", "The hull is built from a list of measured and predicted phases of these elements, in the same method. Most of those were relaxed by a learned potential and then loosely by DFT, which in a few left the potential's cell as it was.", "The states at the Fermi level are averaged over about 0.1 eV.", "A label such as La1 counts that element's sites, in the structure's order.", "The formation energy is relative to double hcp La, fcc Al and diamond Ge.", "Our list of phases has no other structure of this formula, so none was compared."], "values": {"formation_energy_eV_per_atom": -0.689, "energy_above_hull_meV_per_atom": 17, "cohesive_energy_eV_per_atom": 4.5, "band_gap_eV": 0.0, "states_at_fermi_level_per_eV_per_atom": 0.5, "unenhanced_sommerfeld_coefficient_mJ_per_K2_per_mol_of_atoms": 1.17, "density_g_per_cm3": 5.46, "volume_Å3_per_atom": 23.89, "magnetic_order": "none", "dimensions_of_bonding": 3, "is_polar": false, "nearest_neighbours_Å": {"Al–Ge": 2.54, "Ge–Ge": 2.55, "La–Ge": 3.07}, "neighbours": {"La1": "7 Ge at 3.19 to 3.29 Å, 3 Al (2 at 3.35 and 1 at 3.41 Å) and 1 La at 3.85 Å [1 more Ge at 3.93 Å]", "La2": "6 Ge (1 at 3.07, 1 at 3.12 and 4 at 3.13 Å), 5 Al (1 at 3.53, 2 at 3.54 and 2 at 3.55 Å) and 1 La at 3.85 Å", "Al1": "4 Ge (1 at 2.54, 2 at 2.58 and 1 at 2.61 Å), 3 Al (1 at 3.02 and 2 at 3.25 Å) and 3 La (1 at 3.41 and 2 at 3.54 Å)", "Al2": "4 Ge (2 at 2.55, 1 at 2.59 and 1 at 2.66 Å), 2 Al at 3.25 Å and 5 La (2 at 3.35, 1 at 3.53 and 2 at 3.55 Å)", "Ge1": "4 Al (1 at 2.54, 2 at 2.55 and 1 at 2.61 Å) and 3 La (1 at 3.07 and 2 at 3.13 Å)", "Ge2": "3 Al (2 at 2.58 and 1 at 2.66 Å) and 4 La (1 at 3.12, 2 at 3.19 and 1 at 3.24 Å)", "Ge3": "1 Ge at 2.55 Å, 1 Al at 2.59 Å (Ge–Ge–Al 118°) and 6 La (2 at 3.13, 2 at 3.22 and 2 at 3.29 Å)"}, "lowest_mixture_of_other_formulas": [{"formula": "LaAl2Ge2", "space_group": "P-3m1", "share_of_atoms": 0.429, "formation_energy_eV_per_atom": -0.549, "structure_is_from": "the Materials Project"}, {"formula": "LaAlGe", "space_group": "I4_1md", "share_of_atoms": 0.343, "formation_energy_eV_per_atom": -0.803, "structure_is_from": "the Materials Project"}, {"formula": "La3Ge5", "space_group": "Fdd2", "share_of_atoms": 0.229, "formation_energy_eV_per_atom": -0.855, "structure_is_from": "the Materials Project"}], "energy_above_that_mixture_meV_per_atom": 17}, "structure": {"cell": {"a": 16.098, "b": 4.298, "c": 12.003, "beta": 126.36}, "sites": [["La", "4i", 0.1023, 0, 0.447], ["La", "4i", 0.2324, 0, 0.8387], ["Al", "4i", 0.0887, 0, 0.1522], ["Al", "4i", 0.4536, 0, 0.1863], ["Ge", "4i", 0.1076, 0, 0.9564], ["Ge", "4i", 0.3459, 0, 0.7001], ["Ge", "4i", 0.4215, 0, 0.3738]], "relaxed_in": "r²SCAN", "before_relaxation": {"source": "a calculated one from the Alexandria database", "space_group": "C2/m", "cell": {"a": 16.064, "b": 4.332, "c": 12.034, "beta": 126.7}, "sites": [["La", "4i", 0.0996, 0, 0.4423], ["La", "4i", 0.2334, 0, 0.8394], ["Al", "4i", 0.0911, 0, 0.1534], ["Al", "4i", 0.4513, 0, 0.1879], ["Ge", "4i", 0.1079, 0, 0.9549], ["Ge", "4i", 0.3443, 0, 0.6974], ["Ge", "4i", 0.4174, 0, 0.3755]]}}, "notes_on_the_results": {"notes": ["The relaxed crystal is itself among the listed phases, one from Alexandria.", "No lower state came from starting with parallel or opposed spins."]}, "run_times": {"relaxation_and_ground_state": ["The learned potential PET-MAD, first guess at the structure, which DFT may not use (14 atoms): 13 s on 4 vCPUs (AMD EPYC).", "r²SCAN single point, 5 runs: from 9 s (14 atoms, 108 k-points, light settings) to 3.5 min (28 atoms, 72 k-points, spin-polarised, light settings) on 4 vCPUs, summing to 6.5 min.", "r²SCAN single point, 7 runs: from 6 s (14 atoms, 144 k-points, light settings) to 28 s (28 atoms, 60 k-points, spin-polarised, light settings) on 16 vCPUs (AMD EPYC), summing to 1.7 min.", "r²SCAN relaxation (14 atoms, 120 k-points, 5 steps): 4 s on one H100 GPU.", "r²SCAN single point with band energies (14 atoms, 135 k-points, bands at 180 k-points): 51 s on 4 vCPUs (Intel Xeon 6975P-C).", "Together these used 57 vCPU-minutes and 4 s of an H100."]}}